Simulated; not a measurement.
{"material": "amorphous Zr₅₁Bi₄₉ oxide", "nominal_atomic_percent": {"Bi": 17.79, "O": 63.7, "Zr": 18.51}, "how_its_cells_were_made": "The learned potential PET-MAD-S 1.6 cooled 6 melts of about 101 atoms (starting temperature 4000 to 4400 K) at 87 to 97 K/ps, with its pressure corrected to DFT's, to 45% of their starting temperature, and then to 300 K in a few ps. VASP, in r²SCAN+rVV10 without spin, then relaxed each glass's atoms and volume at 0 K. Springs kept the hot anions from pairing. So fast a quench leaves more disorder than a real glass has, and the composition may really crystallise or unmix.", "cell": "Number 5 of 6. One cell's values scatter about the glass's.", "atoms_in_the_cell": {"Bi": 18, "O": 65, "Zr": 19}, "structure": {"method": "A learned potential's quench, last relaxed in r²SCAN+rVV10 by our DFT code.", "cubic_cell_side_angstrom": 11.8, "positions_angstrom": {"Bi": [[4.68, 0.73, 3.73], [0.47, 5.69, 0.18], [1.96, 2.86, 2.15], [8.85, 1.23, 3.69], [4.43, 9.32, 7.55], [10.19, 11.56, 10.1], [8.22, 5.69, 5.62], [6.13, 3.94, 3.48], [6.4, 0.6, 7.87], [4.47, 6.12, 0.75], [2.08, 0.88, 10.78], [7.48, 8.99, 4.25], [9.37, 4.14, 1.55], [11.26, 7.89, 5.76], [4.6, 6.86, 5.29], [0.87, 0.55, 5.22], [7.68, 7.84, 11.39], [11.36, 5.74, 8.51]], "O": [[10.94, 9.59, 2.01], [0.25, 7.49, 1.25], [11.42, 10.25, 6.74], [1.29, 1.26, 0.9], [3.94, 2.14, 2.42], [11.46, 5.75, 6.28], [4.42, 7.65, 8.99], [8.07, 4.76, 3.01], [2.28, 7.68, 5.04], [0.7, 4.15, 9.63], [9.83, 7.68, 7.35], [2.31, 3.3, 7.79], [9.97, 9.72, 11.38], [2.22, 5.64, 1.46], [10.16, 0.33, 1.56], [1.3, 10.56, 0.78], [0.36, 7.28, 10.46], [3.75, 10.8, 2.81], [9.14, 10.62, 8.45], [9.53, 7.9, 4.43], [11.68, 6.51, 3.74], [2.51, 10.48, 6.18], [4.41, 4.27, 5.73], [2.43, 9.22, 8.53], [10.5, 11.79, 4.6], [6.55, 8.04, 7.49], [6.66, 1.93, 3.27], [9.82, 6.14, 1.1], [6.7, 6.77, 4.62], [4.79, 8.98, 4.78], [4.02, 6.21, 3.41], [2.97, 1.58, 4.95], [0.09, 1.49, 10.1], [8.49, 8.53, 2.14], [1.16, 10.73, 3.78], [1.8, 4.53, 4.29], [4.82, 4.81, 8.7], [4.27, 11.05, 11.73], [8.37, 1.01, 5.81], [8.11, 11.08, 3.28], [6.73, 0.76, 9.93], [7.37, 10.69, 0.39], [1.48, 0.75, 8.0], [11.08, 4.04, 2.7], [10.43, 1.14, 7.57], [10.45, 3.73, 8.05], [4.89, 1.96, 7.42], [4.96, 10.88, 8.82], [8.21, 7.06, 9.46], [8.29, 9.77, 6.17], [1.8, 6.13, 8.4], [4.72, 8.17, 0.81], [2.44, 8.48, 2.57], [9.72, 3.6, 5.23], [7.07, 5.41, 7.47], [2.27, 8.69, 11.35], [0.52, 2.92, 5.98], [0.66, 1.56, 3.32], [7.46, 2.66, 7.91], [0.18, 10.41, 9.78], [3.13, 5.92, 10.81], [7.01, 3.86, 5.42], [6.16, 6.33, 11.0], [2.89, 2.85, 10.74], [6.94, 9.23, 9.94]], "Zr": [[1.98, 6.64, 3.26], [10.33, 7.63, 2.47], [3.35, 9.66, 1.04], [6.14, 6.52, 8.93], [2.84, 9.56, 4.35], [0.34, 2.48, 8.34], [2.64, 3.33, 5.79], [8.97, 10.45, 1.48], [9.66, 11.26, 6.43], [6.0, 10.93, 10.74], [0.19, 9.1, 11.69], [5.77, 3.74, 7.2], [8.31, 8.73, 8.14], [11.53, 4.4, 4.7], [1.2, 10.64, 7.87], [9.17, 2.64, 6.92], [0.23, 11.62, 2.17], [2.84, 4.34, 9.43], [2.46, 7.55, 9.68]]}}, "density": {"method": "The volume that VASP's r²SCAN+rVV10 gave after the learned potential's quench.", "known_error": "It was 4% from the measured density (root mean square) in 45 oxide glasses and dense films.", "g_per_cm3": 6.6}, "thermal_conductivity": {"method": "Calculated by the harmonic theory of Allen and Feldman, in r²SCAN+rVV10 without spin, by our plane-wave PAW DFT code. That relaxed the cell's atoms again at its volume, to 0.003 eV/Å, and found its force constants by perturbation theory, at 500 eV and Γ. They were interpolated to 4×4×4 wavevectors, with the long-ranged forces of the Born charges. A mode's diffusivity sums its couplings to the others by the heat flux, and we gave that sum's delta function a Gaussian's standard deviation of 0.93 meV, which is four spacings of the lower half of the modes. The modes have Bose–Einstein statistics, and the structure is frozen at every temperature. Anharmonicity, the long free paths of sound waves, any electrons' heat and a film's interfaces are left out.", "known_error": "It usually reads low, and it failed its check on films. For about 55 bulk oxide glasses at room temperature, it gave a median 0.8 of the measured value, and 0.65 to 1.1 for eight in ten. About a quarter of those were measured as diffusivities, which we multiplied by our own heat capacities. For 19 oxide and nitride films the median was 0.8 too, but that range was 0.5 to 1.6, and it predicted the changes between one laboratory's films no better than assuming none. In–Zn and In–Ga–Zn oxides read 0.45 to 0.75, and no oxide of Hf or Zr could be checked. Other temperatures are nearly unchecked, and the cold values can be much lower still, as Si₃N₄'s was at 100 K.", "at_300_k_w_per_m_k": 0.596, "along_x_y_and_z_at_300_k_w_per_m_k": [0.589, 0.612, 0.588], "by_temperature_w_per_m_k": {"100 K": 0.306, "150 K": 0.417, "200 K": 0.498, "250 K": 0.556, "300 K": 0.596, "400 K": 0.645, "500 K": 0.672, "600 K": 0.688}}, "dielectric_response": {"method": "Perturbation theory in r²SCAN+rVV10 by our DFT code, on a shifted 2×2×2 mesh, with the ions' part from the harmonic modes at Γ. One soft mode can dominate that part in a cell.", "known_error": "These weren't themselves checked against measurements. In 356 oxide cells both constants were a median 2% above those of a method in VASP, whose static constant erred by about 25% against measured oxides. That one was 1.6 to 1.8 times too high for five of nine films with much La or Zr, and only 0.4 to 0.6 of the four highest measured constants, those of Nb₂O₅, SrTa₂O₆, LaLuO₃ and a bismuth borate.", "electronic_dielectric_constant": 4.6, "static_dielectric_constant": 22.5, "mean_born_charges_e": {"Bi": 3.92, "O": -2.56, "Zr": 5.04}}, "run_times": ["r²SCAN+rVV10 relaxation, perturbation theory with a field and Allen–Feldman sums in our DFT code (102 atoms): 876 s on 16 vCPUs (AMD EPYC)."]}